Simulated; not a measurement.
{"formula": "MnNi4Cu3", "space_group": "P2/c", "property": "plasma frequency and Fermi velocity", "method": {"name": "r²SCAN", "program": "The DFT code and BoltzTraP2 26.3.1", "known_error": "In our tests on 28 metals, its plasma frequencies missed the measured ones by 13% in the median and were mostly too high, most of all in the magnets Fe and FeSn, at 1.7 and 2.6 times the measured."}, "notes": ["The sums over the Fermi surface are at 300 K, without spin–orbit coupling. The plasma frequency is Drude's, unscreened. All electrons are taken to have one mean free path λ, which isn't calculated. Correlations that make electrons heavier are left out.", "These are the figures of the magnetic order that is given, and can change much with that order.", "The remaining notes are on the crystal's structure and ground state.", "r²SCAN can give a metal moments that are too large, or that the real one lacks, and can choose the wrong order."], "caution": "Some of these results are doubtful; see the notes after them.", "values": {"plasma_frequency_eV": 5.08, "rms_fermi_velocity_1e5_m_per_s": 3.81, "resistivity_times_mean_free_path_1e-16_ohm_m2": 10.3, "lowest_plasma_frequency_eV": 5.01, "highest_plasma_frequency_eV": 5.16, "resistivity_times_mean_free_path_along_best_axis_1e-16_ohm_m2": 9.53, "resistivity_times_mean_free_path_along_worst_axis_1e-16_ohm_m2": 11.7, "spin_polarisation_of_current_percent": 76}, "structure": {"cell": {"a": 4.35, "b": 5.03, "c": 8.326, "beta": 99.99}, "sites": [["Mn", "2e", 0, 0.1347, 0.25], ["Ni", "2e", 0, 0.6263, 0.25], ["Ni", "2f", 0.5, 0.3793, 0.25], ["Ni", "4g", 0.2488, 0.3842, 0.5013], ["Cu", "2f", 0.5, 0.8677, 0.25], ["Cu", "4g", 0.2555, 0.1275, 1.0003]], "relaxed_in": "r²SCAN", "starting_structure": "a calculated one from the Alexandria database"}, "ground_state": {"method": "r²SCAN", "program": "dft", "energy_above_hull_meV_per_atom": 89, "magnetic_order": "ferromagnetic"}, "notes_on_the_results": {"notes": ["The plasma frequency is 5.16 eV at 4° from c, 5.08 at 4° from the normal to the bc plane and 5.01 along b, with a root mean square of 5.08.", "The resistivity times λ is 9.53 × 10⁻¹⁶ Ω m² at 7° from [10−1], 9.90 at 28° from [101] and 11.7 along b, with a harmonic mean of 10.3.", "The mean plasma frequency is 4.77 eV for the majority spin and 1.75 eV for the minority spin, which add in squares. In these sums the two spins have 0.17 and 0.59 states per eV and atom, with root-mean-square velocities of 7.52 and 1.49 × 10⁵ m/s. With one relaxation time, the current's spin polarisation is 76%, in favour of the majority spin.", "A check of the slopes at some points suggests that the interpolation makes the plasma frequency about 3% too low."]}, "run_times": {"this_property": ["r²SCAN single point with band energies, 110 runs (16 atoms, 504 k-points, spin-polarised): from 37 s to 8.0 min (both of those: bands at 246 k-points) on 16 vCPUs, summing to 3.3 h.", "BoltzTraP2, band interpolation and Boltzmann transport, 4 runs (16 atoms, 23 bands): from 13 s (135 irreducible k-points) to 49 s (2,324 irreducible k-points) on 4 vCPUs (AMD EPYC), summing to 97 s.", "BoltzTraP2, band interpolation and Boltzmann transport, 2 runs (16 atoms, 23 bands): 3.2 min (6,728 irreducible k-points) and 10 min (13,526 irreducible k-points) on 32 vCPUs.", "Together these used 61 vCPU-hours."]}}